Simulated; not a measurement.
{"material": "amorphous SiO₂/largely crystalline HfO₂ with an oxide layer of 75% Nb and 25% B", "family": "dipole layers between amorphous silica and largely crystalline hafnia", "design": {"dopant": "Nb", "codopant": "B", "share": 25}, "added_cations_1e14_per_cm2": {"B": 1.81, "Nb": 5.44}, "method": "Learned potentials made this structure. NEP89 quenched the two films, and PET-MAD relaxed them, and then, with every mass set to 25 u, melted the middle of the stack at 5000 K, held it at 3200 K for 4.5 ps, cooled it to 1400 K in 9 ps and then to 100 K, and relaxed it. r²SCAN at 500 eV (PAW, Γ point, dipole correction) then relaxed it for up to 12 steps, towards 0.12 eV/Å. Atoms tagged 0 stayed where the potentials put them, and those tagged 2 moved as one body. The undoped stacks' and crystalline oxides' values were calculated beforehand in the DFT code, with the same PAW files. A threshold shift is the vacuum step of a blank, which is the same stack with a layer of HfO₂, less this stack's.", "check_against_measurements": "This method missed its check: for six elements, differences between mean shifts were 0.32 V off, where 0.25 was allowed and predicting no change gives 0.44. That supports a large change's direction, and not its size. The other quantities are unchecked. No measured shift was compared for B. No measured shift was compared for Nb.", "limits": "There is no silicon channel, gate metal or fixed charge, and the layer was put at the interface by hand. The potentials have no explicit long-range electrostatics. PET-MAD's energies favour large dipoles more than r²SCAN's do, so it probably exaggerates differences between layers. The slab's free faces can set its gap. The melt's height is fixed by an assumed volume for each oxide, which the added thickness mostly repeats.", "note": "This is one small glass. Its step scatters from glass to glass by 0.6 to 1.2 V, depending on the layer, so only the mean of many is a prediction. A state's shares are as the DFT code divides it among the atoms, and another division would give other shares.", "zero_of_the_shifts": "The blank only adds HfO₂ to HfO₂, which should shift nothing, yet its vacuum step lies 0.26 ± 0.05 V from that of the stack with no layer, for an unknown cause. So the zero of these shifts is unsure by about that much, and those from the blank were mostly more negative than the measured ones. This layer's mean shift is negative from the blank and positive from the stack with no layer, so the calculation doesn't show which way it moves a threshold.", "threshold_shift_of_all_cells_V": {"mean": -0.247, "standard_error": 0.063, "cells": 122, "mean_from_the_stack_with_no_layer": 0.011}, "r2SCAN": {"vacuum_step_hafnia_less_silica_eV": -1.864, "slab_gap_eV": 2.837, "highest_filled_state_shares": {"O": 0.94, "Si": 0.05, "Hf": 0.0, "Nb": 0.0, "B": 0.0}, "lowest_empty_state_shares": {"O": 0.28, "Si": 0.0, "Hf": 0.02, "Nb": 0.69, "B": 0.01}, "threshold_shift_V": 0.042, "largest_force_left_eV_per_angstrom": 0.085, "dopants": {"B": {"effective_coordination_number": 2.99, "oxygen_bond_angstrom": 1.381, "share_of_its_oxygens_on_Si": 0.17, "share_of_its_oxygens_on_Hf": 0.83}, "Nb": {"effective_coordination_number": 4.48, "oxygen_bond_angstrom": 1.915, "share_of_its_oxygens_on_Si": 0.26, "share_of_its_oxygens_on_Hf": 0.7}}, "Si_O_Si_bridges": 43, "oxygens_on_one_Si": 11, "O_O_bonds": 0}, "structure_from_the_learned_potentials": {"cell_angstrom": [10.5, 10.5, 29.0], "elements": "O O Si O O O O O O Si Si Si Si O O Si O Si O O O Si Si O O Si O O Si O O O O Si O Si Si O O Si O O O O O O O O Si O O O Si O O O O Si Si Si Si O Si Si O O O O O Si O O Hf O O Hf O Hf Hf O O O Hf Hf O O Hf O Hf O Hf O O O Hf O Hf O O O O O Hf O O O O O O O O O O O O O O O O Hf O O Hf Hf O O O Hf O O Hf Hf O O O Hf O O Hf Hf O Hf Hf Hf O Nb O O O O O Nb Nb O O Nb O O B O O O Nb B O O O O Nb O", "tags": "11001001010010001110111011101010100111100110100101100101011000010011101021212121212121112222221211111221222211121111211111121122221122221221212211111111111111111111111111", "positions_angstrom": [[2.251, 4.563, 10.371], [4.457, 8.478, 9.788], [0.344, 5.976, 6.107], [9.718, 9.804, 5.296], [2.398, 1.691, 12.125], [4.152, 6.838, 7.794], [7.251, 0.693, 5.18], [10.349, 5.45, 10.312], [0.529, 8.757, 7.414], [7.26, 0.195, 11.343], [0.458, 9.596, 8.786], [3.5, 6.407, 6.367], [3.335, 5.68, 10.838], [6.832, 5.11, 6.657], [0.654, 3.058, 7.839], [5.507, 4.121, 6.526], [6.902, 10.441, 9.748], [9.325, 8.559, 11.062], [7.979, 5.616, 9.058], [6.113, 8.684, 7.8], [2.491, 1.902, 9.41], [5.187, 3.712, 9.63], [8.759, 5.69, 10.476], [4.323, 5.068, 5.91], [0.152, 8.33, 11.923], [1.309, 8.667, 12.956], [6.992, 8.72, 14.471], [5.189, 3.599, 8.034], [0.955, 2.087, 9.064], [5.562, 2.706, 5.654], [8.385, 4.501, 11.549], [8.28, 10.356, 7.383], [7.668, 1.757, 11.651], [6.818, 10.139, 8.066], [4.544, 0.043, 5.264], [1.842, 1.953, 17.016], [3.315, 1.504, 10.733], [6.278, 10.306, 12.65], [9.649, 9.072, 9.567], [5.759, 1.071, 5.817], [3.595, 9.379, 7.414], [2.759, 7.145, 10.779], [6.735, 3.466, 9.976], [9.48, 6.137, 7.037], [3.79, 0.009, 10.704], [8.721, 3.647, 7.387], [3.735, 7.748, 5.405], [1.745, 9.256, 9.72], [0.486, 8.895, 5.78], [0.292, 2.811, 10.404], [8.475, 7.182, 11.028], [1.92, 6.02, 6.585], [4.563, 8.34, 8.218], [3.362, 5.526, 14.922], [1.916, 9.595, 5.336], [4.704, 5.196, 10.108], [0.292, 7.362, 5.211], [3.086, 8.916, 10.627], [7.283, 3.315, 11.469], [8.717, 0.44, 5.912], [3.476, 9.358, 5.786], [0.119, 4.393, 5.628], [10.071, 3.192, 6.623], [0.774, 4.289, 10.961], [9.642, 1.796, 5.91], [0.574, 0.648, 8.41], [0.913, 4.503, 12.604], [0.957, 10.023, 13.826], [6.187, 5.082, 17.802], [8.234, 5.179, 7.524], [8.514, 9.763, 11.744], [5.866, 0.78, 7.413], [6.564, 5.886, 22.293], [9.047, 6.748, 13.814], [4.815, 7.0, 22.002], [4.84, 6.107, 16.48], [6.563, 4.513, 23.765], [4.875, 1.645, 19.038], [1.317, 3.222, 23.393], [1.164, 3.293, 17.68], [3.066, 4.513, 23.764], [4.876, 10.124, 18.047], [8.316, 8.473, 23.389], [4.913, 1.911, 15.513], [1.318, 9.728, 21.807], [1.423, 0.665, 17.893], [4.864, 9.078, 19.797], [9.896, 6.956, 17.061], [3.064, 5.886, 22.291], [3.065, 9.763, 23.765], [10.065, 0.64, 22.289], [10.065, 4.516, 23.766], [3.066, 2.072, 23.82], [6.566, 7.322, 23.818], [1.462, 10.012, 19.524], [1.317, 4.477, 21.81], [8.372, 3.374, 19.786], [8.754, 3.265, 17.588], [10.307, 3.197, 20.108], [5.963, 2.157, 17.334], [0.936, 8.296, 18.334], [8.314, 4.478, 21.81], [8.316, 3.222, 23.393], [6.164, 3.151, 19.726], [10.065, 2.074, 23.817], [3.064, 7.322, 23.816], [4.815, 1.751, 22.003], [10.065, 7.325, 23.817], [4.447, 8.009, 16.115], [7.623, 9.922, 17.659], [8.77, 5.301, 18.979], [8.314, 9.727, 21.805], [4.756, 7.208, 18.721], [6.048, 6.053, 14.306], [8.287, 1.439, 19.303], [2.878, 8.479, 19.897], [8.315, 7.002, 22.002], [3.023, 5.62, 20.222], [3.531, 3.154, 19.514], [2.575, 6.89, 18.709], [0.926, 5.584, 18.772], [3.577, 5.335, 12.471], [5.964, 9.223, 16.553], [6.565, 0.637, 22.293], [10.095, 10.431, 20.11], [3.479, 5.349, 17.703], [10.064, 9.766, 23.759], [1.316, 8.472, 23.389], [4.815, 9.724, 21.808], [1.317, 1.754, 22.002], [7.413, 6.792, 18.761], [1.595, 3.912, 19.675], [4.816, 4.475, 21.808], [6.566, 2.072, 23.819], [6.566, 9.763, 23.764], [4.816, 8.47, 23.392], [3.562, 0.416, 14.711], [8.315, 1.753, 22.002], [3.065, 0.637, 22.294], [10.068, 4.919, 17.275], [1.315, 7.002, 22.001], [4.902, 4.797, 19.496], [10.064, 5.888, 22.294], [4.816, 3.221, 23.391], [6.903, 7.37, 16.798], [2.119, 1.012, 13.888], [0.64, 5.019, 15.478], [7.091, 2.536, 15.071], [6.496, 5.8, 20.264], [5.986, 0.153, 15.041], [6.816, 8.47, 19.796], [8.145, 10.11, 19.424], [1.661, 5.53, 14.08], [2.7, 9.068, 12.275], [3.256, 0.501, 20.101], [7.708, 6.81, 14.871], [1.398, 1.939, 15.405], [8.238, 5.163, 15.938], [6.457, 9.897, 13.94], [9.118, 8.128, 18.944], [3.494, 1.984, 17.015], [3.951, 2.869, 13.979], [4.838, 4.511, 13.671], [10.143, 7.807, 18.089], [4.508, 2.596, 10.617], [6.219, 0.375, 20.134], [1.441, 7.363, 13.929], [5.288, 4.113, 15.653], [7.179, 3.551, 16.536], [6.166, 3.799, 12.579]]}, "structure_after_r2SCAN": {"cell_angstrom": [10.5, 10.5, 29.0], "elements": "O O Si O O O O O O Si Si Si Si O O Si O Si O O O Si Si O O Si O O Si O O O O Si O Si Si O O Si O O O O O O O O Si O O O Si O O O O Si Si Si Si O Si Si O O O O O Si O O Hf O O Hf O Hf Hf O O O Hf Hf O O Hf O Hf O Hf O O O Hf O Hf O O O O O Hf O O O O O O O O O O O O O O O O Hf O O Hf Hf O O O Hf O O Hf Hf O O O Hf O O Hf Hf O Hf Hf Hf O Nb O O O O O Nb Nb O O Nb O O B O O O Nb B O O O O Nb O", "tags": "11001001010010001110111011101010100111100110100101100101011000010011101021212121212121112222221211111221222211121111211111121122221122221221212211111111111111111111111111", "positions_angstrom": [[2.257, 4.686, 10.182], [4.452, 8.493, 9.784], [0.344, 5.976, 6.107], [9.718, 9.804, 5.296], [2.318, 1.647, 12.01], [4.152, 6.838, 7.794], [7.251, 0.693, 5.18], [10.335, 5.48, 10.156], [0.529, 8.757, 7.414], [7.349, 0.152, 11.289], [0.458, 9.596, 8.786], [3.5, 6.407, 6.367], [3.367, 5.708, 10.788], [6.832, 5.11, 6.657], [0.654, 3.058, 7.839], [5.507, 4.121, 6.526], [6.944, 10.416, 9.723], [9.336, 8.496, 11.021], [7.919, 5.608, 9.041], [6.113, 8.684, 7.8], [2.541, 1.888, 9.325], [5.213, 3.721, 9.624], [8.754, 5.68, 10.418], [4.323, 5.068, 5.91], [0.17, 8.149, 11.83], [1.242, 8.567, 12.92], [7.047, 8.571, 14.279], [5.189, 3.599, 8.034], [0.993, 2.079, 9.03], [5.562, 2.706, 5.654], [8.458, 4.449, 11.462], [8.28, 10.356, 7.383], [7.772, 1.705, 11.598], [6.818, 10.139, 8.066], [4.544, 0.043, 5.264], [1.854, 1.756, 16.756], [3.32, 1.516, 10.683], [6.318, 10.196, 12.506], [9.652, 9.031, 9.535], [5.759, 1.071, 5.817], [3.595, 9.379, 7.414], [2.842, 7.2, 10.906], [6.758, 3.383, 9.921], [9.48, 6.137, 7.037], [3.832, 0.026, 10.702], [8.721, 3.647, 7.387], [3.735, 7.748, 5.405], [1.75, 9.261, 9.721], [0.486, 8.895, 5.78], [0.345, 2.833, 10.348], [8.432, 7.157, 10.992], [1.92, 6.02, 6.585], [4.563, 8.34, 8.218], [3.432, 5.375, 14.787], [1.916, 9.595, 5.336], [4.77, 5.221, 10.116], [0.292, 7.362, 5.211], [3.094, 8.959, 10.632], [7.371, 3.251, 11.387], [8.717, 0.44, 5.912], [3.476, 9.358, 5.786], [0.119, 4.393, 5.628], [10.071, 3.192, 6.623], [0.8, 4.346, 10.799], [9.642, 1.796, 5.91], [0.574, 0.648, 8.41], [0.912, 4.537, 12.428], [0.778, 9.847, 13.824], [6.269, 4.904, 17.564], [8.234, 5.179, 7.524], [8.617, 9.746, 11.721], [5.866, 0.78, 7.413], [6.578, 5.708, 22.003], [9.138, 6.633, 13.667], [4.829, 6.822, 21.712], [4.924, 5.964, 16.267], [6.576, 4.335, 23.475], [4.889, 1.454, 18.785], [1.33, 3.044, 23.103], [1.181, 3.09, 17.429], [3.08, 4.335, 23.474], [4.884, 9.948, 17.792], [8.329, 8.295, 23.099], [4.906, 1.73, 15.283], [1.332, 9.55, 21.516], [1.434, 0.458, 17.618], [4.886, 8.886, 19.525], [9.842, 6.776, 16.786], [3.078, 5.708, 22.0], [3.078, 9.585, 23.475], [10.079, 0.462, 21.999], [10.079, 4.338, 23.476], [3.079, 1.894, 23.53], [6.579, 7.144, 23.528], [1.483, 9.8, 19.23], [1.33, 4.299, 21.519], [8.414, 3.182, 19.523], [8.795, 3.08, 17.337], [10.34, 3.017, 19.83], [5.981, 1.962, 17.09], [0.956, 8.102, 18.008], [8.327, 4.3, 21.52], [8.329, 3.044, 23.102], [6.182, 2.959, 19.46], [10.079, 1.896, 23.527], [3.078, 7.144, 23.525], [4.829, 1.573, 21.712], [10.079, 7.147, 23.527], [4.46, 7.848, 15.877], [7.66, 9.737, 17.396], [8.827, 5.121, 18.753], [8.327, 9.549, 21.515], [4.788, 7.05, 18.411], [6.094, 5.911, 14.182], [8.303, 1.249, 19.029], [2.897, 8.273, 19.612], [8.328, 6.824, 21.711], [3.043, 5.45, 19.938], [3.542, 2.959, 19.277], [2.611, 6.704, 18.403], [0.966, 5.408, 18.463], [3.527, 5.221, 12.388], [5.976, 9.04, 16.328], [6.578, 0.459, 22.002], [10.124, 10.248, 19.824], [3.56, 5.137, 17.478], [10.078, 9.588, 23.468], [1.33, 8.294, 23.099], [4.828, 9.546, 21.518], [1.33, 1.576, 21.712], [7.47, 6.602, 18.514], [1.634, 3.744, 19.393], [4.83, 4.297, 21.517], [6.58, 1.894, 23.528], [6.579, 9.585, 23.474], [4.829, 8.292, 23.101], [3.572, 0.254, 14.51], [8.328, 1.575, 21.711], [3.078, 0.459, 22.003], [10.09, 4.726, 17.009], [1.328, 6.824, 21.71], [4.93, 4.596, 19.227], [10.078, 5.71, 22.003], [4.83, 3.043, 23.101], [6.93, 7.199, 16.583], [2.084, 0.737, 13.672], [0.714, 4.86, 15.278], [7.121, 2.343, 14.825], [6.502, 5.637, 19.988], [6.01, -0.005, 14.862], [6.836, 8.287, 19.525], [8.181, 9.924, 19.147], [1.747, 5.433, 13.907], [2.581, 9.219, 12.272], [3.271, 0.296, 19.821], [7.786, 6.656, 14.708], [1.424, 1.749, 15.154], [8.274, 4.955, 15.678], [6.506, 9.749, 13.779], [9.162, 7.959, 18.691], [3.502, 1.804, 16.786], [4.029, 2.72, 13.739], [4.868, 4.375, 13.522], [10.157, 7.63, 17.798], [4.477, 2.649, 10.619], [6.235, 0.185, 19.857], [1.54, 7.272, 13.853], [5.325, 3.923, 15.452], [7.206, 3.344, 16.293], [6.255, 3.732, 12.478]]}, "run_times": ["melt and quench of 2 cells with the learned potential PET-MAD, 64 runs (170 atoms): 2,084 to 5,626 s each on 4 vCPUs (AMD EPYC, Intel Xeon).", "r²SCAN relaxation, 126 runs (170 atoms): 123 to 1,141 s each on 16 vCPUs (AMD EPYC, Intel Xeon).", "HSE06 single point, 4 runs (170 atoms): 560 to 1,243 s each on 16 vCPUs (Intel Xeon)."]}